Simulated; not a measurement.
{"formula": "AcFe2Cl8", "space_group": "P-1", "property": "band gap", "method": {"name": "HSE06, without phonons or spin–orbit coupling, but for the values that name the coupling", "program": "dft", "known_error": "In our tests on 44 magnetic insulators of 3d metals, HSE06 missed the measured gap, mostly an edge of absorption, by 0.7 eV on average, and was usually too wide."}, "notes": ["The least direct gap is taken within one spin.", "That is with the moments along c, and is only an estimate, since a magnet's band edges may be other states in the two methods.", "Coordinates of k are in the reciprocal axes of the conventional cell.", "The remaining notes are on the crystal's structure and ground state.", "r²SCAN+U+rVV10 can choose the wrong magnetic order, or give one to a crystal that really has none.", "With a U, an order of the d orbitals can distort a crystal far more than it really does."], "caution": "The crystal's structure or ground state is in some doubt; see the notes after the results.", "structure": {"cell": {"a": 7.237, "b": 7.824, "c": 11.418, "alpha": 87.18, "beta": 81.44, "gamma": 67.91}, "sites": [["Fe", "2i", 0.1609, 0.3164, 0.4028], ["Fe", "2i", 0.1979, 0.1933, 0.932], ["Ac", "2i", 0.1545, 0.8372, 0.3006], ["Cl", "2i", 0.1112, 0.7985, 0.5785], ["Cl", "2i", 0.1203, 0.3632, 0.616], ["Cl", "2i", 0.1197, 0.6276, 0.0856], ["Cl", "2i", 0.2251, 0.9489, 0.8323], ["Cl", "2i", 0.2256, 0.1372, 0.1227], ["Cl", "2i", 0.3954, 0.4507, 0.3396], ["Cl", "2i", 0.3987, 0.0036, 0.3817], ["Cl", "2i", 0.4178, 0.3195, 0.863]], "relaxed_in": "r²SCAN+U+rVV10 (U = 2.5 eV on Fe)", "starting_structure": "a calculated one from the Alexandria database"}, "values": {"band_gap_eV": 1.45, "gap_type": "between opposite spins", "valence_top_at": "zone-boundary point k = (0.5, 0.5, 0)", "conduction_bottom_at": "Γ", "least_direct_gap_eV": 2.25, "least_direct_gap_at": "zone-boundary point k = (0.5, 0, 0.5)", "band_gap_with_spin_orbit_eV": 1.44, "sizes_of_the_largest_moments_within_atomic_spheres_μB": {"Fe": 3.94, "Cl": 0.15}}, "ground_state": {"method": "r²SCAN+U+rVV10", "program": "dft", "energy_above_hull_meV_per_atom": 81, "band_gap_eV": 0.94, "band_gap_with_spin_orbit_eV": 0.94, "magnetic_order": "ferrimagnetic"}, "notes_on_the_results": {"notes": ["The valence top is in the majority spin, and the conduction bottom in the other.", "The gap with spin–orbit coupling is HSE06's, less the 0.01 eV that the coupling takes from the gap in r²SCAN+U+rVV10 on this structure.", "The remaining notes are on the crystal's structure and ground state.", "The crystal's relaxation began in space group C2/m with 11 atoms in the primitive cell, and didn't keep that symmetry.", "Against the structure on which the magnetic orders were first compared, the lowest one's relaxation strains the crystal by up to 20.8% and shifts atoms by up to 1.34 Å."]}, "run_times": {"this_property": ["HSE06 single point with band energies (22 atoms, 8 k-points, bands at 4 k-points, spin-polarised): 88 s on 32 vCPUs (Intel Xeon)."]}}